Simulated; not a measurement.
{"formula": "Ba3CrN3", "space_group": "P6_3/m", "property": "Bader charges", "method": {"name": "r²SCAN, with Bader's analysis of the density", "program": "our DFT code", "known_error": "In our tests on over 100 crystals, our DFT code's and VASP's mean charges of an element differed by 0.01 e in the median, and by about 0.3 e at most, in perchlorates, where our DFT code's match a calculation with all the electrons."}, "notes": ["A Bader charge is not an oxidation state: in a salt it's usually smaller, and in an alloy it also counts how the atoms share the space.", "Our own script averages the atoms' charges, and gives any maximum of the density on a bond between two like atoms of a non-metal or metalloid to those atoms.", "Electrons between the atoms, as in an electride, count as an atom's unless the density has a maximum there."], "caution": "The crystal's structure or ground state is in some doubt; see the notes after the results.", "values": {"mean_charges_e": {"Ba": 1.26, "Cr": 1.13, "N": -1.56}, "mean_basin_volumes_Å3": {"Ba": 29.5, "Cr": 14.6, "N": 18.3}, "electrons_outside_the_atoms_per_formula_unit": 0.23}, "structure": {"cell": {"a": 8.344, "c": 5.439}, "sites": [["Ba", "6h", 0.3614, 0.0795, 0.25], ["Cr", "2c", "1/3", "2/3", 0.25], ["N", "6h", 0.1353, 0.68, 0.25]], "relaxed_in": "r²SCAN", "starting_structure": "a calculated one from the Materials Project"}, "ground_state": {"method": "r²SCAN", "program": "our DFT code", "energy_above_hull_meV_per_atom": 0, "magnetic_order": "none"}, "notes_on_the_results": {"notes": ["The density has maxima away from the nuclei, whose 0.23 electrons per formula unit belong to no atom.", "The basins leave out 4% of the cell, where the density is under 0.001 electrons per bohr³ or belongs to no atom.", "The remaining notes are on the crystal's structure and ground state.", "The ground state's bands, in r²SCAN, touch or overlap only slightly, and that functional can close a real gap."]}, "run_times": {"this_property": ["Our DFT code, r²SCAN single point with Bader charges (14 atoms, 324 k-points): 5 s on 16 vCPUs (AMD EPYC)."]}}